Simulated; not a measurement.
{"series": "Permittivity and gap: rock-salt MgO with n times 1 Be for Mg, with its cations in a quasi-random order, as a (001) film at +2% biaxial strain", "what_changes": "the share", "about": "These values are gathered from the members' own records, and the series may have further members that aren't given here. A pair of members is compared in the methods that have both. The methods disagree on it if two put it in opposite orders, each by more than any stated margin, and it's otherwise too close to tell if one is within that margin. Signs are counted likewise. A percentage is null where the mean size is within the margin. Agreement between methods doesn't show that they're right.", "quantities": [{"quantity": "1000 over the static permittivity normal to the film", "methods_and_checks": [{"for": ["n = 0"], "about": "DFT in VASP at 0 K, in small ordered cells, from structures that the learned potential PET-MAD proposed. Each functional has its own relaxations. Of the checks against measurements that bear on such cells, r²SCAN+rVV10 passed 2 and missed 1, as the members' records say. Measured films of about Mg₁₃Be₃O₁₆ have a permittivity of 18 (Lee and others), nearly twice MgO's, which this method misses: r²SCAN+rVV10 gives about 9.6, against MgO's 9.5."}, {"for": ["n = 1 in 16 formula units, Mg₁₅BeO₁₆", "n = 2 in 16 formula units, Mg₁₄Be₂O₁₆", "n = 4 in 16 formula units, Mg₁₂Be₄O₁₆"], "about": "DFT in VASP at 0 K, in small ordered cells, from structures that the learned potential PET-MAD proposed. Each functional has its own relaxations. Of the checks against measurements that bear on such cells, r²SCAN+rVV10 passed 2 and missed 2, as the members' records say. It missed the check of changes with doping and alloying. A doped cell is one arrangement in one shape of cell, either of which can decide the sign of a change. Measured films of about Mg₁₃Be₃O₁₆ have a permittivity of 18 (Lee and others), nearly twice MgO's, which this method misses: r²SCAN+rVV10 gives about 9.6, against MgO's 9.5."}], "members": [{"member": "n = 0", "r²SCAN+rVV10": 123.7, "PBEsol": 117.0, "LDA": 124.3}, {"member": "n = 1 in 16 formula units, Mg₁₅BeO₁₆", "note": "By formal charges, its ions' shifts give a polarisation in µC/cm² of 12.4 in r²SCAN+rVV10, 12.3 in PBEsol and 11.8 in the LDA.", "r²SCAN+rVV10": 116.9, "PBEsol": 110.0, "LDA": 113.8}, {"member": "n = 2 in 16 formula units, Mg₁₄Be₂O₁₆", "note": "By formal charges, its ions' shifts give a polarisation in µC/cm² of 20.4 in r²SCAN+rVV10, 20 in PBEsol and 19.7 in the LDA.", "r²SCAN+rVV10": 120.1, "PBEsol": 113.1, "LDA": 117.5}, {"member": "n = 4 in 16 formula units, Mg₁₂Be₄O₁₆", "note": "As the cell repeats, its added Be atoms form endless rows of sites under 4 Å apart. By formal charges, its ions' shifts give a polarisation in µC/cm² of 53.3 in r²SCAN+rVV10, 52.4 in PBEsol and 51.9 in the LDA.", "r²SCAN+rVV10": 114.7, "PBEsol": 108.2, "LDA": 112.6}], "agreement": {"margin": 0.9, "all methods": {"on_each_member's_sign": {"agree": 4, "disagree": 0}, "on_each_pair's_order": {"agree": 6, "disagree": 0}}, "PBEsol against r²SCAN+rVV10": {"on_each_member's_sign": {"agree": 4, "disagree": 0}, "on_each_pair's_order": {"agree": 6, "disagree": 0}, "mean_difference": -6.78, "mean_absolute_difference_as_percent_of_the_mean_size": 5.7, "mean_absolute_difference_in_changes_between_members_as_percent_of_their_mean_size": 5.6}, "LDA against r²SCAN+rVV10": {"on_each_member's_sign": {"agree": 4, "disagree": 0}, "on_each_pair's_order": {"agree": 6, "disagree": 0}, "mean_difference": -1.8, "mean_absolute_difference_as_percent_of_the_mean_size": 1.8, "mean_absolute_difference_in_changes_between_members_as_percent_of_their_mean_size": 38.4}}}, {"quantity": "1000 over the mean static permittivity", "methods_and_checks": [{"for": ["n = 0"], "about": "DFT in VASP at 0 K, in small ordered cells, from structures that the learned potential PET-MAD proposed. Each functional has its own relaxations. Of the checks against measurements that bear on such cells, r²SCAN+rVV10 passed 2 and missed 1, as the members' records say. Measured films of about Mg₁₃Be₃O₁₆ have a permittivity of 18 (Lee and others), nearly twice MgO's, which this method misses: r²SCAN+rVV10 gives about 9.6, against MgO's 9.5."}, {"for": ["n = 1 in 16 formula units, Mg₁₅BeO₁₆", "n = 2 in 16 formula units, Mg₁₄Be₂O₁₆", "n = 4 in 16 formula units, Mg₁₂Be₄O₁₆"], "about": "DFT in VASP at 0 K, in small ordered cells, from structures that the learned potential PET-MAD proposed. Each functional has its own relaxations. Of the checks against measurements that bear on such cells, r²SCAN+rVV10 passed 2 and missed 2, as the members' records say. It missed the check of changes with doping and alloying. A doped cell is one arrangement in one shape of cell, either of which can decide the sign of a change. Measured films of about Mg₁₃Be₃O₁₆ have a permittivity of 18 (Lee and others), nearly twice MgO's, which this method misses: r²SCAN+rVV10 gives about 9.6, against MgO's 9.5."}], "members": [{"member": "n = 0", "r²SCAN+rVV10": 93.5, "PBEsol": 86.9, "LDA": 93.8}, {"member": "n = 1 in 16 formula units, Mg₁₅BeO₁₆", "note": "By formal charges, its ions' shifts give a polarisation in µC/cm² of 12.4 in r²SCAN+rVV10, 12.3 in PBEsol and 11.8 in the LDA.", "r²SCAN+rVV10": 93.5, "PBEsol": 87.1, "LDA": 92.7}, {"member": "n = 2 in 16 formula units, Mg₁₄Be₂O₁₆", "note": "By formal charges, its ions' shifts give a polarisation in µC/cm² of 20.4 in r²SCAN+rVV10, 20 in PBEsol and 19.7 in the LDA.", "r²SCAN+rVV10": 95.3, "PBEsol": 89.3, "LDA": 95.0}, {"member": "n = 4 in 16 formula units, Mg₁₂Be₄O₁₆", "note": "As the cell repeats, its added Be atoms form endless rows of sites under 4 Å apart. By formal charges, its ions' shifts give a polarisation in µC/cm² of 53.3 in r²SCAN+rVV10, 52.4 in PBEsol and 51.9 in the LDA.", "r²SCAN+rVV10": 98.5, "PBEsol": 92.7, "LDA": 97.7}], "agreement": {"margin": 0.8, "all methods": {"on_each_member's_sign": {"agree": 4, "disagree": 0}, "on_each_pair's_order": {"agree": 5, "disagree": 0, "too_close_to_tell": 1}}, "PBEsol against r²SCAN+rVV10": {"on_each_member's_sign": {"agree": 4, "disagree": 0}, "on_each_pair's_order": {"agree": 5, "disagree": 0, "too_close_to_tell": 1}, "mean_difference": -6.2, "mean_absolute_difference_as_percent_of_the_mean_size": 6.5, "mean_absolute_difference_in_changes_between_members_as_percent_of_their_mean_size": 16.7}, "LDA against r²SCAN+rVV10": {"on_each_member's_sign": {"agree": 4, "disagree": 0}, "on_each_pair's_order": {"agree": 5, "disagree": 0, "too_close_to_tell": 1}, "mean_difference": -0.4, "mean_absolute_difference_as_percent_of_the_mean_size": 0.6, "mean_absolute_difference_in_changes_between_members_as_percent_of_their_mean_size": 22.6}}}, {"quantity": "the permittivity between fields of ±1 MV/cm normal to the film", "methods_and_checks": [{"for": ["n = 0"], "about": "DFT in VASP at 0 K, in small ordered cells, from structures that the learned potential PET-MAD proposed. Each functional has its own relaxations. For such cells it has no check against measurements."}, {"for": ["n = 1 in 16 formula units, Mg₁₅BeO₁₆", "n = 2 in 16 formula units, Mg₁₄Be₂O₁₆", "n = 4 in 16 formula units, Mg₁₂Be₄O₁₆"], "about": "DFT in VASP at 0 K, in small ordered cells, from structures that the learned potential PET-MAD proposed. Each functional has its own relaxations. For such cells it has no check against measurements. A doped cell is one arrangement in one shape of cell, either of which can decide the sign of a change."}], "members": [{"member": "n = 0", "r²SCAN+rVV10": 8.1, "PBEsol": 8.54, "LDA": 8.05}, {"member": "n = 1 in 16 formula units, Mg₁₅BeO₁₆", "r²SCAN+rVV10": 8.56, "PBEsol": 9.1, "LDA": 8.79}, {"member": "n = 2 in 16 formula units, Mg₁₄Be₂O₁₆", "r²SCAN+rVV10": 8.34, "PBEsol": 8.85, "LDA": 8.5}, {"member": "n = 4 in 16 formula units, Mg₁₂Be₄O₁₆", "note": "As the cell repeats, its added Be atoms form endless rows of sites under 4 Å apart.", "r²SCAN+rVV10": 8.73, "PBEsol": 9.24, "LDA": 8.88}], "agreement": {"margin": 0.3, "all methods": {"on_each_member's_sign": {"agree": 4, "disagree": 0}, "on_each_pair's_order": {"agree": 3, "disagree": 0, "too_close_to_tell": 3}}, "PBEsol against r²SCAN+rVV10": {"on_each_member's_sign": {"agree": 4, "disagree": 0}, "on_each_pair's_order": {"agree": 3, "disagree": 0, "too_close_to_tell": 3}, "mean_difference": 0.5, "mean_absolute_difference_as_percent_of_the_mean_size": 5.9, "mean_absolute_difference_in_changes_between_members_as_percent_of_their_mean_size": 14.2}, "LDA against r²SCAN+rVV10": {"on_each_member's_sign": {"agree": 4, "disagree": 0}, "on_each_pair's_order": {"agree": 3, "disagree": 0, "too_close_to_tell": 3}, "mean_difference": 0.123, "mean_absolute_difference_as_percent_of_the_mean_size": 1.7, "mean_absolute_difference_in_changes_between_members_as_percent_of_their_mean_size": 40.3}}}, {"quantity": "the gap, in eV", "methods_and_checks": [{"for": ["n = 0"], "about": "DFT in VASP at 0 K, in small ordered cells, from structures that the learned potential PET-MAD proposed. Each functional has its own relaxations, but for the hybrids and any G₀W₀, which are on the r²SCAN+rVV10 structures. Of the checks against measurements that bear on such cells, HSE06 passed 1 and missed none, as the members' records say."}, {"for": ["n = 1 in 16 formula units, Mg₁₅BeO₁₆", "n = 2 in 16 formula units, Mg₁₄Be₂O₁₆", "n = 4 in 16 formula units, Mg₁₂Be₄O₁₆"], "about": "DFT in VASP at 0 K, in small ordered cells, from structures that the learned potential PET-MAD proposed. Each functional has its own relaxations, but for the hybrids and any G₀W₀, which are on the r²SCAN+rVV10 structures. Of the checks against measurements that bear on such cells, HSE06 passed 1 and missed none, as the members' records say. A doped cell is one arrangement in one shape of cell, either of which can decide the sign of a change."}], "members": [{"member": "n = 0", "r²SCAN+rVV10": 5.43, "PBEsol": 4.35, "LDA": 4.73, "HSE06": 6.32, "dielectric-dependent hybrid": 7.72}, {"member": "n = 1 in 16 formula units, Mg₁₅BeO₁₆", "r²SCAN+rVV10": 5.32, "PBEsol": 4.28, "LDA": 4.65, "HSE06": 6.23, "dielectric-dependent hybrid": 7.6}, {"member": "n = 2 in 16 formula units, Mg₁₄Be₂O₁₆", "r²SCAN+rVV10": 5.26, "PBEsol": 4.24, "LDA": 4.6, "HSE06": 6.19, "dielectric-dependent hybrid": 7.57}, {"member": "n = 4 in 16 formula units, Mg₁₂Be₄O₁₆", "note": "As the cell repeats, its added Be atoms form endless rows of sites under 4 Å apart.", "r²SCAN+rVV10": 5.34, "PBEsol": 4.35, "LDA": 4.69, "HSE06": 6.31, "dielectric-dependent hybrid": 7.71}], "agreement": {"margin": 0.02, "all methods": {"on_each_member's_sign": {"agree": 4, "disagree": 0}, "on_each_pair's_order": {"agree": 4, "disagree": 0, "too_close_to_tell": 2}}, "PBEsol against r²SCAN+rVV10": {"on_each_member's_sign": {"agree": 4, "disagree": 0}, "on_each_pair's_order": {"agree": 4, "disagree": 0, "too_close_to_tell": 2}, "mean_difference": -1.03, "mean_absolute_difference_as_percent_of_the_mean_size": 19.3, "mean_absolute_difference_in_changes_between_members_as_percent_of_their_mean_size": 54.7}, "LDA against r²SCAN+rVV10": {"on_each_member's_sign": {"agree": 4, "disagree": 0}, "on_each_pair's_order": {"agree": 5, "disagree": 0, "too_close_to_tell": 1}, "mean_difference": -0.67, "mean_absolute_difference_as_percent_of_the_mean_size": 12.6, "mean_absolute_difference_in_changes_between_members_as_percent_of_their_mean_size": 30.2}, "HSE06 against r²SCAN+rVV10": {"on_each_member's_sign": {"agree": 4, "disagree": 0}, "on_each_pair's_order": {"agree": 4, "disagree": 0, "too_close_to_tell": 2}, "mean_difference": 0.925, "mean_absolute_difference_as_percent_of_the_mean_size": 17.3, "mean_absolute_difference_in_changes_between_members_as_percent_of_their_mean_size": 49.1}, "dielectric-dependent hybrid against r²SCAN+rVV10": {"on_each_member's_sign": {"agree": 4, "disagree": 0}, "on_each_pair's_order": {"agree": 4, "disagree": 0, "too_close_to_tell": 2}, "mean_difference": 2.31, "mean_absolute_difference_as_percent_of_the_mean_size": 43.3, "mean_absolute_difference_in_changes_between_members_as_percent_of_their_mean_size": 54.7}}}]}